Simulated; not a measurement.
{"molecule": "NbF5(CO)", "what": "How carbonylpentafluoroniobium ionises, takes up an electron and breaks into ions, in the gas", "formula": "CF5NbO", "ligands": {"CO": "carbonyl"}, "about": "Each species is calculated as one molecule in vacuum, in its lowest form found. Molecules are chosen to fill series, and some have never been made.", "series": ["The ions of NbF5L (L neutral), in the gas", "Ions by the loss of F from NbF5L (L neutral), in the gas", "Ions by the loss of L from NbF5L (L neutral), in the gas"], "method": {"program": "PySCF 2.15.1, with density fitting. Our own code converges most of its orbitals, by direct minimisation, moves the atoms, and does some of its sums in a faster order.", "structures": "Relaxed in ωB97X-D3(BJ) and def2-TZVP (def2-SVP on C and H past 12 atoms), with core potentials beyond Kr, and with diffuse s and p functions for an anion. Differences of its forces gave the harmonic vibrations. Hirshfeld's charges and spins rest on spherical, spin-restricted Hartree–Fock atoms in their ground configurations, with fractional fillings.", "search": "A neutral's shapes, conformers and spins were searched with the learned potential OrbMol-v2, and then with DFT. Each ion was relaxed in its likely spins, first in def2-SVP, from the neutral's structure, from forms that the potential proposed and, with up to 8 atoms, from stretched and bent ones. It's the lowest form that any start reached, even if its bonds changed. Other isomers weren't searched for, and may lie lower. For NbF4(CO), a low form with other bonds that the search had passed over was then tried in ωB97M-V. Whatever its spin, such a further form is given only if, with the shared terms, it's over 0.05 eV below the first in ωB97M-V, and below it in another functional too.", "energies": "Differences of single points on those structures, with all electrons and scalar relativity (X2C), in x2c-TZVPPall with diffuse s, p and d functions (on H, x2c-TZVPall with a diffuse s). Each electronic state is the lowest found in ωB97X-D3(BJ), and the other methods start from it. Open shells are unrestricted, and so is a singlet where that was found to lower it. The main method is ωB97M-V, whose VV10 term is added after convergence, and B2GP-PLYP is a double hybrid. Each species has the spin that is lowest in ωB97M-V, unless all three other functionals put another lower. PBE0, and r²SCAN more so, tend to spread a hole or an extra electron too widely, which makes such ions too stable. An anion counts only if it holds its electron, in ωB97M-V and at its own structure, since the energy of one that doesn't depends on the basis.", "shared_terms": "Every method's value includes the same spin–orbit shift, from two-component X2C with Boettger's screening, in a split-valence basis, with 30% exact and 70% non-collinear Slater exchange, whose spin part is scaled where a transition metal's spin would otherwise change. In tests that scaling itself lowered a state by up to 0.14 eV (2% of an ionisation energy), and which states had it isn't recorded. The shift can also miss much of a degenerate level's lowering, which matters most in small radicals of heavy metals. Adiabatic values and thresholds are for 0 K, with the same unscaled zero-point energies. Vertical ones have none. An affinity is positive where the anion lies below the neutral.", "neutrals_whose_search_was_refined_in_PBE0-D3(BJ)_in_dft": ["NbF5(CO)", "NbF5", "CO"]}, "checks_against_measurements": ["On 24 measured vertical ionisation energies of transition metals' compounds (d⁰ and d¹⁰ halides and oxides, metallocenes and two carbonyls), ωB97M-V is off by a mean of 0.22 eV (2.3%), which passes the limit of 5% that was set beforehand, as do its trends. It had no case like this one, so this counts as unchecked.", "On 23 measured adiabatic ionisation energies of transition metals' compounds (small oxides, carbonyls, Cp compounds and three monofluorides), ωB97M-V is off by a mean of 0.22 eV (2.9%), which passes the limit of 5% that was set beforehand, as do its trends. It had no case like this one, so this counts as unchecked.", "On 36 measured adiabatic electron affinities of transition metals' compounds (mostly oxides and carbonyls, with only two halides), ωB97M-V is off by a mean of 0.20 eV (9.8%), which passes the limit of 12% that was set beforehand, as do its trends. It had no case like this one, so this counts as unchecked.", "On 14 measured vertical detachment energies (two thirds of them of metal halides' closed-shell anions), ωB97M-V is off by a mean of 0.13 eV (2.7%), but that is too few to judge. It gave no value for 1 more. Its mean signed error is -2.0%, and its largest is 0.22 eV. Its differences between related molecules are 17% off, and 5 of the 5 that are clearly not zero have the right sign. The other methods' mean errors are PBE0-D3(BJ) 11.1% on 14, r²SCAN-D4 15.0% on 14, B2GP-PLYP-D3(BJ) 5.4% on 14, CCSD(T) 1.2% on 14.", "On 16 measured thresholds of dissociative ionisation (of halomethanes, three hydrides and three carbonyls), ωB97M-V is off by a mean of 0.25 eV (2.1%), which passes the limit of 3% that was set beforehand, as do its trends. It had no case like this one, so this counts as unchecked.", "Vertical affinities and the other thresholds have no check of their own."], "check_of_the_search": "120 of these molecules, of up to 25 atoms, were drawn at random and calculated again from other starts, with twice the search. Of 63 main-group ones, 59 kept their ionisation energies and adiabatic affinity within 0.05 eV (about 0.5% of an ionisation energy), and in 1 a value changed by over 0.2 eV or only one search found the ion. Of 57 with a transition metal, 54 kept their ionisation energies and adiabatic affinity within 0.05 eV (about 0.5% of an ionisation energy), and in none a value changed by over 0.2 eV or only one search found the ion.", "check_in_a_second_code": "Psi4 1.11 repeated ωB97M-V's single points for 56 small molecules drawn at random, from its own first guess and with no search for the electronic state. Of 99 adiabatic ionisation energies and affinities, 88 agree within 0.02 eV (about 0.2% of an ionisation energy, or 1% of an affinity), and 9 differ by over 0.1 eV. In 8 of those Psi4's total energies are the higher, as they would be if it stopped in a higher state. The median difference is 0.3 meV. ", "doubts": ["Some of these results are doubtful; see the notes after them."], "ionisation": {"vertical_ionisation_energy": {"eV": {"ωB97M-V": 14.37, "PBE0-D3(BJ)": 13.83, "r²SCAN-D4": 13.24, "B2GP-PLYP-D3(BJ)": 14.71}, "agreement": "They agree on its sign, and span 1.47 eV (10% of ωB97M-V's).", "of_which_eV": {"spin–orbit": 0.0}}, "adiabatic_ionisation_energy": {"the_ion_is": "rearranged", "eV": {"ωB97M-V": 11.85, "PBE0-D3(BJ)": 11.51, "r²SCAN-D4": 11.42, "B2GP-PLYP-D3(BJ)": 11.84}, "agreement": "They agree on its sign, and span 0.43 eV (4% of ωB97M-V's).", "of_which_eV": {"zero-point": -0.01, "spin–orbit": 0.0}}, "the_ion's_relaxation_from_the_neutral's_structure_in_ωB97M-V_eV": -2.51, "the_orbital_that_is_emptied_in_ωB97M-V": {"percent_on": {"F 2p": 90, "C 2s": 6}, "rms_radius_Å": 2.0, "without_that_electron_it_is_a": "doublet"}, "notes": ["NbF5(CO)⁺ has 1 stretched or broken Nb–C bond (3.52 Å) and 1 new F–C contact at a bonding distance (1.47 Å).", "A spectrum is unlikely to show the adiabatic value, since that form is so unlike the neutral, and a barrier may lie between them.", "In the search's def2-SVP, the lowest form with the neutral's bonds is a doublet 1.1 eV higher, which may not be a minimum."]}, "attachment": {"vertical_electron_affinity": {"eV": {"ωB97M-V": 0.98, "PBE0-D3(BJ)": 1.04, "r²SCAN-D4": 0.93, "B2GP-PLYP-D3(BJ)": 0.81}, "agreement": "They agree on its sign, and span 0.23 eV (23% of ωB97M-V's).", "of_which_eV": {"spin–orbit": 0.03}}, "adiabatic_electron_affinity": {"eV": {"ωB97M-V": 2.09, "PBE0-D3(BJ)": 2.18, "r²SCAN-D4": 2.17, "B2GP-PLYP-D3(BJ)": 1.98}, "agreement": "They agree on its sign, and span 0.20 eV (10% of ωB97M-V's).", "of_which_eV": {"zero-point": 0.04, "spin–orbit": 0.0}}, "anion's_vertical_detachment_energy": {"eV": {"ωB97M-V": 2.99, "PBE0-D3(BJ)": 3.05, "r²SCAN-D4": 2.89, "B2GP-PLYP-D3(BJ)": 2.77}, "agreement": "They agree on its sign, and span 0.28 eV (9% of ωB97M-V's).", "of_which_eV": {"spin–orbit": 0.0}}, "the_ion's_relaxation_from_the_neutral's_structure_in_ωB97M-V_eV": -1.09, "the_extra_electron's_orbital_in_the_relaxed_anion_in_ωB97M-V": {"percent_on": {"Nb 4d": 53, "F 2p": 19, "C 2p": 12, "O 2p": 8, "beyond the free atoms' filled and partly filled shells": 8}, "rms_radius_Å": 1.7, "without_that_electron_it_is_a": "singlet"}}, "breaking": {"a_threshold_is": "The least energy that an electron has to bring, for two parts at rest in their lowest forms. An ion can appear later than that, since no barrier or rate of breaking is calculated, and attachment happens only at the molecule's resonances, which aren't calculated either. A negative threshold means that the step gives out energy. To break a bond into neutrals or an ion pair, an electron usually has to excite the molecule first, which can take several eV more than the energy given. Only the breaks that are listed were calculated, and another, such as one within a ligand or the loss of H2 or HX, may need less.", "breaks": [{"parts": [{"species": "NbF4(CO)", "name": "carbonyltetrafluoroniobium", "spins": {"NbF4(CO)": "doublet", "NbF4(CO)⁺": "singlet", "NbF4(CO)⁻": "triplet"}, "in_ωB97M-V_eV": {"adiabatic ionisation energy": 7.89, "adiabatic electron affinity": 2.07}}, {"species": "F", "name": "fluorine atom", "spins": {"F": "doublet", "F⁺": "triplet", "F⁻": "singlet"}, "in_ωB97M-V_eV": {"adiabatic ionisation energy": 17.43, "adiabatic electron affinity": 3.34}}], "thresholds": [{"bond dissociation energy at 0 K": "NbF5(CO) → NbF4(CO) + F", "eV": {"ωB97M-V": 5.19, "PBE0-D3(BJ)": 5.04, "r²SCAN-D4": 5.32, "B2GP-PLYP-D3(BJ)": 5.28}, "agreement": "They agree on its sign, and span 0.28 eV (5% of ωB97M-V's).", "of_which_eV": {"zero-point": -0.09, "spin–orbit": 0.0}}, {"dissociative ionisation": "e⁻ + NbF5(CO) → NbF4(CO)⁺ + F + 2 e⁻", "eV": {"ωB97M-V": 13.08, "PBE0-D3(BJ)": 12.93, "r²SCAN-D4": 13.09, "B2GP-PLYP-D3(BJ)": 13.04}, "agreement": "They agree on its sign, and span 0.16 eV (1% of ωB97M-V's).", "of_which_eV": {"zero-point": -0.04, "spin–orbit": 0.0}, "dissociation_energy_of_NbF5(CO)⁺_into_these_in_ωB97M-V_eV": 1.23}, {"dissociative ionisation": "e⁻ + NbF5(CO) → NbF4(CO) + F⁺ + 2 e⁻", "eV": {"ωB97M-V": 22.62, "PBE0-D3(BJ)": 22.47, "r²SCAN-D4": 22.84, "B2GP-PLYP-D3(BJ)": 22.65}, "agreement": "They agree on its sign, and span 0.37 eV (2% of ωB97M-V's).", "of_which_eV": {"zero-point": -0.09, "spin–orbit": 0.0}, "dissociation_energy_of_NbF5(CO)⁺_into_these_in_ωB97M-V_eV": 10.77}, {"dissociative attachment": "e⁻ + NbF5(CO) → NbF4(CO)⁻ + F", "eV": {"ωB97M-V": 3.12, "PBE0-D3(BJ)": 2.73, "r²SCAN-D4": 2.91, "B2GP-PLYP-D3(BJ)": 3.1}, "agreement": "They agree on its sign, and span 0.39 eV (13% of ωB97M-V's).", "of_which_eV": {"zero-point": -0.11, "spin–orbit": 0.0}, "dissociation_energy_of_NbF5(CO)⁻_into_these_in_ωB97M-V_eV": 5.21}, {"dissociative attachment": "e⁻ + NbF5(CO) → NbF4(CO) + F⁻", "eV": {"ωB97M-V": 1.85, "PBE0-D3(BJ)": 1.82, "r²SCAN-D4": 2.03, "B2GP-PLYP-D3(BJ)": 1.93}, "agreement": "They agree on its sign, and span 0.21 eV (11% of ωB97M-V's).", "of_which_eV": {"zero-point": -0.09, "spin–orbit": 0.0}, "dissociation_energy_of_NbF5(CO)⁻_into_these_in_ωB97M-V_eV": 3.94}, {"ion pair": "e⁻ + NbF5(CO) → NbF4(CO)⁺ + F⁻ + e⁻", "eV": {"ωB97M-V": 9.75, "PBE0-D3(BJ)": 9.71, "r²SCAN-D4": 9.8, "B2GP-PLYP-D3(BJ)": 9.69}, "agreement": "They agree on its sign, and span 0.11 eV (1% of ωB97M-V's).", "of_which_eV": {"zero-point": -0.04, "spin–orbit": 0.0}}]}, {"parts": [{"species": "NbF5", "name": "niobium pentafluoride", "spins": {"NbF5": "singlet", "NbF5⁺": "doublet", "NbF5⁻": "doublet"}, "in_ωB97M-V_eV": {"adiabatic ionisation energy": 13.22, "adiabatic electron affinity": 1.96}}, {"species": "CO", "name": "carbon monoxide", "spins": {"CO": "singlet", "CO⁺": "doublet"}, "in_ωB97M-V_eV": {"adiabatic ionisation energy": 14.21}, "notes": ["No form of CO⁻ was found that holds its electron and lies less than 1 eV above CO, in ωB97X-D3(BJ) and without zero-point energy."]}], "thresholds": [{"bond dissociation energy at 0 K": "NbF5(CO) → NbF5 + CO", "eV": {"ωB97M-V": 0.31, "PBE0-D3(BJ)": 0.32, "r²SCAN-D4": 0.34, "B2GP-PLYP-D3(BJ)": 0.36}, "agreement": "They agree on its sign, and span 0.05 eV (16% of ωB97M-V's).", "of_which_eV": {"zero-point": -0.06, "spin–orbit": 0.0}}, {"dissociative ionisation": "e⁻ + NbF5(CO) → NbF5⁺ + CO + 2 e⁻", "eV": {"ωB97M-V": 13.54, "PBE0-D3(BJ)": 13.46, "r²SCAN-D4": 13.55, "B2GP-PLYP-D3(BJ)": 13.6}, "agreement": "They agree on its sign, and span 0.14 eV (1% of ωB97M-V's).", "of_which_eV": {"zero-point": -0.09, "spin–orbit": 0.0}, "dissociation_energy_of_NbF5(CO)⁺_into_these_in_ωB97M-V_eV": 1.68}, {"dissociative ionisation": "e⁻ + NbF5(CO) → NbF5 + CO⁺ + 2 e⁻", "eV": {"ωB97M-V": 14.53, "PBE0-D3(BJ)": 14.29, "r²SCAN-D4": 14.17, "B2GP-PLYP-D3(BJ)": 14.39}, "agreement": "They agree on its sign, and span 0.36 eV (2% of ωB97M-V's).", "of_which_eV": {"zero-point": -0.06, "spin–orbit": 0.0}, "dissociation_energy_of_NbF5(CO)⁺_into_these_in_ωB97M-V_eV": 2.67}, {"dissociative attachment": "e⁻ + NbF5(CO) → NbF5⁻ + CO", "eV": {"ωB97M-V": -1.64, "PBE0-D3(BJ)": -1.48, "r²SCAN-D4": -1.2, "B2GP-PLYP-D3(BJ)": -1.49}, "agreement": "They agree on its sign, and span 0.44 eV (27% of ωB97M-V's).", "of_which_eV": {"zero-point": -0.13, "spin–orbit": -0.01}, "dissociation_energy_of_NbF5(CO)⁻_into_these_in_ωB97M-V_eV": 0.45}, {"ion pair": "e⁻ + NbF5(CO) → NbF5⁻ + CO⁺ + e⁻", "eV": {"ωB97M-V": 12.57, "PBE0-D3(BJ)": 12.49, "r²SCAN-D4": 12.64, "B2GP-PLYP-D3(BJ)": 12.54}, "agreement": "They agree on its sign, and span 0.15 eV (1% of ωB97M-V's).", "of_which_eV": {"zero-point": -0.12, "spin–orbit": -0.01}}]}], "notes": ["In ωB97M-V the lowest dissociative ionisation here is e⁻ + NbF5(CO) → NbF4(CO)⁺ + F + 2 e⁻, at 13.08 eV. It's the lowest in the other methods too.", "In ωB97M-V the lowest dissociative attachment here is e⁻ + NbF5(CO) → NbF5⁻ + CO, at -1.64 eV. It's the lowest in the other methods too."]}, "structures": [{"species": "NbF5(CO)", "spin": "singlet", "in_ωB97X-D3(BJ)": {"parts": [{"part": "Nb", "count": 1, "Hirshfeld_charge_e": 1.05}, {"part": "F", "count": 4, "distances_Å": {"Nb–F": 1.867}, "Hirshfeld_charge_e": -0.25}, {"part": "F", "count": 1, "distances_Å": {"Nb–F": 1.826}, "Hirshfeld_charge_e": -0.2}, {"part": "CO", "count": 1, "distances_Å": {"Nb–C": 2.546}, "Hirshfeld_charge_e": 0.16}], "angles_degrees": {"C–Nb–F": [78, 180], "F–Nb–F": [88, 102, 156, 157]}, "zero_point_energy_eV": 0.514, "harmonic_wavenumbers_cm⁻¹": "74 77 103 177 191 193 235 236 248 307 325 327 614 697 697 714 748 2320", "atoms_Å": "Nb 0.000 0.000 0.000; F -1.366 -1.078 -0.676; F 1.077 -0.629 -1.389; F 1.119 1.491 0.092; F -1.325 1.046 0.796; F 0.591 -0.994 1.413; C -0.815 1.381 -1.978; O -1.163 1.981 -2.854"}}, {"species": "NbF5(CO)⁺", "spin": "doublet", "⟨S²⟩_in_ωB97M-V": 0.75, "starts_relaxed": {"by the learned potential": 18, "by DFT": 7}, "in_ωB97X-D3(BJ)": {"parts": [{"part": "Nb", "count": 1, "Hirshfeld_charge_e": 1.32, "Hirshfeld_spin": 0.01}, {"part": "F", "count": 3, "distances_Å": {"Nb–F": 1.798}, "Hirshfeld_charge_e": -0.14, "Hirshfeld_spin": 0.0}, {"part": "F", "count": 1, "distances_Å": {"Nb–F": 1.788}, "Hirshfeld_charge_e": -0.12, "Hirshfeld_spin": 0.0}, {"part": "F", "count": 1, "distances_Å": {"Nb–F": 2.342}, "Hirshfeld_charge_e": -0.04, "Hirshfeld_spin": 0.21}, {"part": "CO", "count": 1, "distances_Å": {"Nb–C": 3.516}, "Hirshfeld_charge_e": 0.27, "Hirshfeld_spin": 0.77}], "angles_degrees": {"C–Nb–F": [18, 70, 71, 95, 164], "F–Nb–F": [77, 79, 102, 115, 116, 179]}, "zero_point_energy_eV": 0.508, "harmonic_wavenumbers_cm⁻¹": "22 50 72 126 132 170 203 212 221 230 236 460 738 784 815 821 823 2082", "atoms_Å": "Nb 0.000 0.000 0.000; F -0.683 -0.428 -1.607; F 1.505 -0.964 0.024; F 0.641 1.674 0.136; F -1.986 1.242 0.017; F -0.869 -0.639 1.434; C -2.502 2.328 -0.825; O -3.503 2.849 -0.676"}}, {"species": "NbF5(CO)⁻", "spin": "doublet", "⟨S²⟩_in_ωB97M-V": 0.75, "starts_relaxed": {"by the learned potential": 18, "by DFT": 6}, "in_ωB97X-D3(BJ)": {"parts": [{"part": "Nb", "count": 1, "Hirshfeld_charge_e": 0.76, "Hirshfeld_spin": 0.59}, {"part": "F", "count": 2, "distances_Å": {"Nb–F": 1.912}, "Hirshfeld_charge_e": -0.31, "Hirshfeld_spin": 0.01}, {"part": "F", "count": 2, "distances_Å": {"Nb–F": 1.965}, "Hirshfeld_charge_e": -0.38, "Hirshfeld_spin": 0.06}, {"part": "F", "count": 1, "distances_Å": {"Nb–F": 1.918}, "Hirshfeld_charge_e": -0.34, "Hirshfeld_spin": 0.03}, {"part": "CO", "count": 1, "distances_Å": {"Nb–C": 2.254}, "Hirshfeld_charge_e": -0.05, "Hirshfeld_spin": 0.26}], "angles_degrees": {"C–Nb–F": [78, 92, 180], "F–Nb–F": [87, 88, 90, 91, 102, 156, 175]}, "zero_point_energy_eV": 0.47, "harmonic_wavenumbers_cm⁻¹": "59 74 116 162 203 209 216 227 237 287 389 418 516 566 586 605 624 2080", "atoms_Å": "Nb 0.000 0.000 0.000; F -1.271 -1.291 -0.612; F 1.305 -0.630 -1.328; F 0.870 1.701 0.073; F -1.222 0.542 1.440; F 0.977 -0.994 1.319; C -1.148 1.176 -1.542; O -1.732 1.772 -2.315"}}], "notes_on_the_results": {"doubts": ["ωB97M-V probably spreads the hole over the fluorines too widely. For 112 smaller fluorides where r²SCAN is similarly low, its vertical ionisation energy was a median 0.31 eV (2%) below CCSD(T)'s, and mostly 0.1 to 0.5 eV.", "In B2GP-PLYP-D3(BJ), NbF5(CO)⁺ at the neutral's structure slid away from the electronic state that it started in."]}, "run_times": ["ωB97X-D3(BJ) relaxations of a neutral species, with its vibrations, and its single points in four functionals and with spin–orbit coupling, and its ions at that structure, its Hartree–Fock orbitals and its dipole in small fields, in PySCF, 2 runs (7 to 8 atoms): 1,182 to 1,198 s each on 8 vCPUs (AMD EPYC, Intel Xeon).", "search over the ions' shapes, conformers and spins, with the learned potential OrbMol-v2, 3 runs (6 to 8 atoms): 28 to 33 s each on 4 vCPUs (AMD EPYC).", "ωB97X-D3(BJ) relaxations of a cation, with its vibrations, and its single points in four functionals and with spin–orbit coupling, in PySCF, 2 runs (7 to 8 atoms): 731 to 1,062 s each on 8 vCPUs (AMD EPYC, Intel Xeon).", "ωB97X-D3(BJ) relaxations of an anion, with its vibrations, and its single points in four functionals and with spin–orbit coupling, in PySCF, 2 runs (7 to 8 atoms): 1,626 to 1,808 s each on 8 vCPUs (AMD EPYC, Intel Xeon).", "search over shapes, conformers and spins, with the learned potential OrbMol-v2 (7 atoms): 33 s on 4 vCPUs (Intel Xeon).", "ωB97X-D3(BJ) relaxations of a neutral species, with a single point in ωB97M-V, in PySCF (7 atoms): 81 s on 4 vCPUs (AMD EPYC).", "ωB97X-D3(BJ) relaxations of a neutral species, with its vibrations, and its single points in four functionals and with spin–orbit coupling, and its ions at that structure, its Hartree–Fock orbitals and its dipole in small fields, in PySCF, 3 runs (1 to 6 atoms): 14 to 707 s each on 4 vCPUs (AMD EPYC).", "ωB97X-D3(BJ) relaxations of a cation, with its vibrations, and its single points in four functionals and with spin–orbit coupling, in PySCF, 3 runs (1 to 6 atoms): 10 to 1,369 s each on 4 vCPUs (AMD EPYC).", "ωB97X-D3(BJ) relaxations of an anion, with its vibrations, and its single points in four functionals and with spin–orbit coupling, in PySCF, 2 runs (1 to 6 atoms): 13 to 857 s each on 4 vCPUs (AMD EPYC).", "ωB97X-D3(BJ) relaxations of an anion, in PySCF (2 atoms): 14 s on 4 vCPUs (AMD EPYC)."]}